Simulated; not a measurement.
{"formula": "C21H14O5", "space_group": "P-1", "property": "spin–orbit splittings at the band edges", "method": {"name": "r²SCAN with spin–orbit coupling", "program": "dft", "known_error": "In our tests on 11 semiconductors with no atom heavier than tellurium, r²SCAN's split-off energies were typically 5% under the measured ones (in Carrier and Wei, arXiv:cond-mat/0403409), while its gaps are usually too narrow, and its spin splittings have had only one test against measurement (Sakano et al., arXiv:1205.3005)."}, "notes": ["The bands, and so the gap, were made self-consistent with spin–orbit coupling, with no atom moved.", "The crystal has an inversion, which with time reversal keeps every level twofold, so no band's spins are split.", "Coordinates of k are in the reciprocal axes of the conventional cell.", "The remaining notes are on the crystal's structure and ground state.", "In a crystal of molecules, the gap in r²SCAN+rVV10 was typically 35 to 45% narrower than by G₀W₀ in our tests."], "values": {"r²SCAN_gap_without_the_coupling_eV": 2.4, "r²SCAN_gap_with_the_coupling_eV": 2.4, "valence_top_at": "zone-boundary point k = (0.5, 0, 0)", "conduction_bottom_at": "zone-boundary point k = (0, 0.5, 0)", "valence_spin_splitting_meV": 0, "valence_spin_splitting_coefficient_α_eV_Å": 0, "conduction_spin_splitting_meV": 0, "conduction_spin_splitting_coefficient_α_eV_Å": 0}, "structure": {"cell": {"a": 7.794, "b": 8.237, "c": 12.431, "alpha": 91.01, "beta": 107.38, "gamma": 108.05}, "sites": [["C", "2i", 0.018, 0.2699, 0.0842], ["C", "2i", 0.0226, 0.2741, 0.9717], ["C", "2i", 0.119, 0.6551, 0.417], ["C", "2i", 0.1486, 0.3915, 0.1733], ["C", "2i", 0.1314, 0.8575, 0.1113], ["C", "2i", 0.1747, 0.4049, 0.9521], ["C", "2i", 0.1638, 0.864, 0.5763], ["C", "2i", 0.1764, 0.8375, 0.4684], ["C", "2i", 0.2054, 0.4219, 0.8394], ["C", "2i", 0.2235, 0.0274, 0.6349], ["C", "2i", 0.2519, 0.9828, 0.4167], ["C", "2i", 0.2522, 0.9876, 0.9632], ["C", "2i", 0.2601, 0.9843, 0.0799], ["C", "2i", 0.2635, 0.9868, 0.3027], ["C", "2i", 0.29, 0.5223, 0.1514], ["C", "2i", 0.3031, 0.5267, 0.0422], ["C", "2i", 0.3097, 0.1696, 0.589], ["C", "2i", 0.3291, 0.1449, 0.4832], ["C", "2i", 0.3815, 0.1259, 0.274], ["C", "2i", 0.4142, 0.1273, 0.162], ["C", "2i", 0.4793, 0.2809, 0.3519], ["H", "2i", 0.036, 0.4029, 0.614], ["H", "2i", 0.1085, 0.7518, 0.6159], ["H", "2i", 0.1362, 0.3795, 0.2576], ["H", "2i", 0.106, 0.4773, 0.7848], ["H", "2i", 0.1738, 0.5807, 0.4824], ["H", "2i", 0.1864, 0.2993, 0.795], ["H", "2i", 0.1737, 0.6445, 0.3474], ["H", "2i", 0.2105, 0.0427, 0.7187], ["H", "2i", 0.3481, 0.508, 0.85], ["H", "2i", 0.3612, 0.2998, 0.6311], ["H", "2i", 0.3931, 0.6198, 0.2192], ["H", "2i", 0.4171, 0.6284, 0.0267], ["H", "2i", 0.4166, 0.2501, 0.1293], ["H", "2i", 0.4457, 0.8839, 0.8294], ["O", "2i", 0.1156, 0.8548, 0.8859], ["O", "2i", 0.1448, 0.8475, 0.2237], ["O", "2i", 0.3588, 0.0973, 0.9272], ["O", "2i", 0.4058, 0.5913, 0.664], ["O", "2i", 0.4293, 0.2889, 0.448]], "relaxed_in": "r²SCAN+rVV10", "starting_structure": "a measured one from the Crystallography Open Database"}, "ground_state": {"method": "r²SCAN+rVV10", "program": "dft", "energy_above_hull_meV_per_atom": 221, "magnetic_order": "none"}, "notes_on_the_results": {"notes": ["Without the coupling, neither edge is a threefold level that lies clear of the other bands, so no split-off energy is given.", "The remaining notes are on the crystal's structure and ground state.", "Its volume ends 7% smaller than in the measured structure from which it began. The calculation leaves out thermal and zero-point expansion."]}, "run_times": {"this_property": ["r²SCAN single point, 2 runs (80 atoms): 8 s (18 k-points) and 27 s (60 k-points) on 16 vCPUs (Intel Xeon).", "r²SCAN single point with band energies, 3 runs (80 atoms, 18 k-points): from 18 s (bands at 15 k-points) to 44 s (bands at 95 k-points) on 16 vCPUs (Intel Xeon), summing to 85 s.", "r²SCAN+SOC single point with band energies (80 atoms, 18 k-points, with a search for the band edges over many further k-points): 52 s on 16 vCPUs (Intel Xeon).", "Together these used 46 vCPU-minutes."]}}